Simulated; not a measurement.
{"formula": "NiFePa2O8", "space_group": "I-4", "property": "band gap", "method": {"name": "HSE06, without phonons or spin–orbit coupling, but for the values that name the coupling", "program": "dft", "known_error": "In our tests on 44 magnetic insulators of 3d metals, HSE06 missed the measured gap, mostly an edge of absorption, by 0.7 eV on average, and was usually too wide."}, "notes": ["The least direct gap is taken within one spin.", "HSE06's band edges were sought on its k-mesh, at points where the ground state's bands lie at or near their edges, and where its own levels pointed to a narrower gap. So a place that symmetry doesn't fix is usually taken from those bands, and is only rough.", "That is with the moments along c, and is only an estimate, since a magnet's band edges may be other states in the two methods.", "Coordinates of k are in the reciprocal axes of the conventional cell.", "The remaining notes are on the crystal's structure and ground state.", "Few compounds of Pa have been made, so a missing competing phase is likelier than usual.", "r²SCAN+U can choose the wrong magnetic order, or give one to a crystal that really has none."], "structure": {"cell": {"a": 5.121, "c": 10.948}, "sites": [["Ni", "2a", 0, 0, 0], ["Fe", "2c", 0, 0.5, 0.25], ["Pa", "2b", 0, 0, 0.5], ["Pa", "2d", 0, 0.5, 0.75], ["O", "8g", 0.1774, 0.2274, 0.3348], ["O", "8g", 0.1779, 0.7365, 0.9153]], "relaxed_in": "r²SCAN+U (U = 2.4 eV on Ni and 2.5 eV on Fe)", "starting_structure": "a calculated one from the Alexandria database"}, "values": {"band_gap_eV": 2.47, "gap_type": "indirect", "valence_top_at": "Γ", "conduction_bottom_at": "near k = (0.06, 0.33, 1)", "least_direct_gap_eV": 2.55, "least_direct_gap_at": "Γ", "band_gap_with_spin_orbit_eV": 2.42, "sizes_of_the_largest_moments_within_atomic_spheres_μB": {"Fe": 3.9, "Ni": 2.06, "O": 0.14}}, "ground_state": {"method": "r²SCAN+U", "program": "dft", "energy_above_hull_meV_per_atom": 92, "band_gap_eV": 1.29, "band_gap_with_spin_orbit_eV": 1.24, "magnetic_order": "ferrimagnetic"}, "notes_on_the_results": {"notes": ["Both edges belong to the majority spin.", "The gap with spin–orbit coupling is HSE06's, less the 0.05 eV that the coupling takes from the gap in r²SCAN+U on this structure."]}, "run_times": {"this_property": ["HSE06 single point with band energies (12 atoms, 4×4×4 k-mesh, bands at 1 k-point, spin-polarised): 98 s on 16 vCPUs (Intel Xeon)."]}}